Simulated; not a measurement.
{"formula": "TiPdSi", "space_group": "Pnma", "property": "optical response and colour of a metal", "method": {"name": "r²SCAN", "program": "dft", "known_error": "In our tests on 21 metals, its reflectance near 633 nm missed the measured one by 4 percentage points in the median, but by 19 to 28 in copper, TiN and AuAl₂, and in an earlier test by 38 in VN."}, "notes": ["The spectrum is that of independent particles, without local fields or spin–orbit coupling. The free electrons' damping isn't calculated, but taken as 0.1 eV. The transitions between bands are smeared by 0.1 eV, and their lifetimes, which would smooth peaks and dips, are left out.", "A reflectance is a flat surface's at normal incidence, and the colour is that of its mirror reflection in daylight. They and ε are means over polarisations. The film is free-standing and has that mean ε, and the sunlight is AM1.5G. The sphere is far smaller than the wavelength, and a value for a range is a mean over photon energy."], "caution": "Some of these results are doubtful; see the notes after them.", "structure": {"cell": {"a": 6.336, "b": 3.767, "c": 7.388}, "sites": [["Ti", "4c", 0.0293, 0.25, 0.1764], ["Pd", "4c", 0.1453, 0.25, 0.5623], ["Si", "4c", 0.2549, 0.25, 0.8741]], "relaxed_in": "r²SCAN", "starting_structure": "a calculated one from the Materials Project"}, "values": {"unscreened_plasma_energy_of_free_electrons_eV": null, "polarisation_of_plasmon_and_onset": "none, as they are those of the mean ε", "lowest_plasmon_eV": null, "interband_onset_eV": null, "reflectance_percent": {"450 nm": 52, "550 nm": 52, "633 nm": 55, "650 nm": 56}, "permittivity_at_633_nm": {"ε1": 0.14, "ε2": 22}, "interband_ε2": {"0.5 eV": 42, "0.75 eV": 38, "1 eV": 42, "1.25 eV": 39, "1.5 eV": 38, "2 eV": 22, "3 eV": 12, "5 eV": 9.5}, "colour_CIELAB": {"L*": 78, "a*": 1, "b*": 1, "C*": 2}, "sunlight_absorbed_by_an_opaque_piece_percent": 43, "daylight_through_a_10_nm_film_percent": 22, "width_of_hyperbolic_range_eV": 0.0, "absorption_of_a_small_sphere_in_water_um2_per_um3": {"400 to 700 nm": 15, "700 to 1350 nm": 3.6}, "mean_interband_ε2_from_800_to_2500_nm": 40}, "ground_state": {"method": "r²SCAN", "program": "dft", "energy_above_hull_meV_per_atom": 0, "magnetic_order": "none"}, "notes_on_the_results": {"notes": ["In this method it is a semimetal, whose few free carriers depend on how the Fermi level is smeared. Their plasma energy comes out about 1.1 eV (1.0 along a, 1.2 along b and 1.1 along c), which is too rough to count as a value, and the plasmon gets none either.", "The mean ε₂ of the transitions between bands is already over 1 at 0.3 eV, the lowest energy that is looked at, so no onset is given.", "At 633 nm, by axis, ε is 1.4 + 16i along a, −2.7 + 21i along b and 1.8 + 30i along c. Depending on the polarisation, it reflects 48% along a, 57% along b and 59% along c, a contrast of 11 points.", "The absorption of a small sphere of it in water has no strong, clear peak between 0.5 and 5 eV, but rises to 49 μm² per μm³ by 5 eV. The sphere's plasmon needs ε₁ near −3.5 and a small ε₂.", "From 1.31 eV to 3.55 eV, ε₁ is negative for one polarisation and positive for another, and that is the widest of several such stretches. But to count as hyperbolic it has to be larger in size than ε₂ in both, and no such range is 0.05 eV wide. Within that stretch it comes nearest at 1.51 eV, where ε is −7.9 + 29i along a, 2.5 + 40i along b and 13 + 44i along c."]}, "run_times": {"this_property": ["r²SCAN single point with independent-particle optics (12 atoms, 320 k-points, 95 empty bands): 26 min on 4 vCPUs (AMD EPYC)."]}}